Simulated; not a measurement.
{"formula": "Cu2IrS4", "space_group": "Imma", "property": "relaxed structure and formation energy", "method": {"name": "r²SCAN", "program": "dft", "known_error": "On compounds other than oxides and halides in our tests, it missed measured formation enthalpies by 0.06 eV per atom and volumes by 1.6% on average. Its competing phases and elements may have used any of our builds. Put on one zero, their energies agreed within 0.13 meV per atom in nine of ten, but about one magnetic run in fifty ended in another state."}, "notes": ["A learned potential took the relaxation's first steps, and DFT finished it. No distortion of lower symmetry was looked for, except any that an order of spins or orbitals brings, so the crystal may be unstable against one.", "The values with spin–orbit coupling rest on a further run, with no atom moved. All the others leave it out.", "The hull is built from a list of measured and predicted phases of these elements, in the same method. Most of those were relaxed by a learned potential and then loosely by DFT, which in a few left the potential's cell as it was.", "In our tests the cohesive energies of 22 transition metals missed by 0.4 eV per atom on average, and a compound carries its elements' errors in proportion.", "The states at the Fermi level are averaged over about 0.1 eV.", "A label such as Cu1 counts that element's sites, in the structure's order.", "The formation energy is relative to fcc Cu, fcc Ir and orthorhombic S₈.", "Our list of phases has no other structure of this formula, so none was compared."], "values": {"formation_energy_eV_per_atom": -0.327, "energy_above_hull_meV_per_atom": 92, "cohesive_energy_eV_per_atom": 4.15, "band_gap_eV": 0.0, "states_at_fermi_level_per_eV_per_atom": 0.67, "unenhanced_sommerfeld_coefficient_mJ_per_K2_per_mol_of_atoms": 1.57, "density_g_per_cm3": 6.3, "volume_Å3_per_atom": 16.86, "magnetic_order": "none", "formation_energy_with_spin_orbit_eV_per_atom": -0.332, "band_gap_with_spin_orbit_eV": 0.0, "states_at_fermi_level_with_spin_orbit_per_eV_per_atom": 0.64, "dimensions_of_bonding": 3, "is_polar": false, "nearest_neighbours_Å": {"Cu–S": 2.27, "Ir–S": 2.35}, "neighbours": {"Cu1": "6 S (4 at 2.33 and 2 at 2.51 Å) [CuS₆ octahedron, angles 85 to 95°]", "Cu2": "4 S (2 at 2.27 and 2 at 2.28 Å) [CuS₄ tetrahedron, angles 108 to 116°]", "Ir": "6 S (4 at 2.35 and 2 at 2.36 Å) [IrS₆ octahedron, angles 84 to 96°]", "S1": "3 Cu (1 at 2.27 and 2 at 2.33 Å) and 1 Ir at 2.36 Å", "S2": "2 Cu at 2.28 and 2.51 Å and 2 Ir at 2.35 Å"}, "shortest_distances_of_other_pairs_Å": {"Cu–Cu": 3.41, "Cu–Ir": 3.47, "Ir–Ir": 3.51}, "lowest_mixture_of_other_formulas": [{"formula": "CuIrS3", "space_group": "Cmc2_1", "share_of_atoms": 0.714, "formation_energy_eV_per_atom": -0.469, "structure_is_from": "our own calculations"}, {"formula": "CuS", "space_group": "R-3m", "share_of_atoms": 0.286, "formation_energy_eV_per_atom": -0.293, "structure_is_from": "our own calculations"}], "energy_above_that_mixture_meV_per_atom": 92}, "structure": {"cell": {"a": 6.824, "b": 7.014, "c": 9.863}, "sites": [["Cu", "4c", 0.25, 0.25, 0.25], ["Cu", "4e", 0, 0.25, 0.6387], ["Ir", "4a", 0, 0, 0], ["S", "8h", 0, 0.0245, 0.2391], ["S", "8i", 0.2295, 0.25, 0.9964]], "relaxed_in": "r²SCAN", "before_relaxation": {"source": "a calculated one from the Alexandria database", "space_group": "Imma", "cell": {"a": 6.851, "b": 7.069, "c": 9.987}, "sites": [["Cu", "4c", 0.25, 0.25, 0.25], ["Cu", "4e", 0, 0.25, 0.6415], ["Ir", "4a", 0, 0, 0], ["S", "8h", 0, 0.0259, 0.2371], ["S", "8i", 0.2291, 0.25, 0.9947]]}}, "notes_on_the_results": {"notes": ["Through its 6 S, Cu1 shares edges with 2 Cu and 4 Ir, and corners with 6 Cu (Cu–S–Cu 123°). Through its 4 S, Cu2 shares corners with 6 Cu (Cu–S–Cu 123°) and 6 Ir. Through its 6 S, Ir shares edges with 4 Cu and 2 Ir, and corners with 6 Cu.", "The CuS in the mixture lies 8 meV per atom below a measured form, which is in space group P6_3/mmc (COD 9009723).", "No lower state came from starting with parallel or opposed spins. The first, coarse run had moments, which died in the relaxation."]}, "run_times": {"relaxation_and_ground_state": ["The learned potential PET-MAD, first guess at the structure, which DFT may not use (14 atoms): 12 s on 4 vCPUs (Intel Xeon).", "r²SCAN single point, 8 runs (14 atoms): from 13 s (48 k-points, spin-polarised) to 31 s (5×5×5 k-mesh, spin-polarised, light settings) on 4 vCPUs, summing to 2.9 min.", "r²SCAN single point, 5 runs: from 11 s (14 atoms, 384 k-points) to 48 s (28 atoms, 96 k-points, spin-polarised, light settings) on 16 vCPUs (AMD EPYC), summing to 2.0 min.", "r²SCAN relaxation, 2 runs (14 atoms, 192 k-points, spin-polarised, 6 steps): 17 to 19 s each on 16 vCPUs (AMD EPYC).", "r²SCAN single point with band energies (14 atoms, 192 k-points, bands at 176 k-points): 22 s on 16 vCPUs (AMD EPYC).", "r²SCAN single point with density of states (14 atoms, 75 k-points, 600-point k-mesh for the density of states): 24 s on 16 vCPUs (AMD EPYC).", "r²SCAN+SOC single point with density of states (14 atoms, 75 k-points, 600-point k-mesh for the density of states): 31 s on 16 vCPUs (AMD EPYC).", "Together these used 75 vCPU-minutes."]}}